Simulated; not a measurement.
{"formula": "Sr4CuZnW2O12", "space_group": "P4/m", "property": "magnetic ground state among collinear orders", "method": {"name": "r²SCAN+U (U = 3 eV on Cu and 3 eV on W)", "program": "dft", "known_error": "It can choose the wrong order, or give one to a crystal that really has none, and on three antiferromagnets of divalent Cu in our tests, r²SCAN with a U made the strongest coupling 1.3 to 1.9 times the measured one. Its competing phases and elements may have used one too. Put on one zero, their energies agreed within 0.13 meV per atom in nine of ten, but about one magnetic run in fifty ended in another state."}, "notes": ["The moments are spins alone, and a site's is that within a sphere whose radius is about 0.4 of its atom's shortest bond.", "A label such as O3 counts that element's sites, in the structure's order.", "The values with spin–orbit coupling rest on a further run, with no atom moved and the spins started along c. All the others leave it out.", "In our tests on ten oxides and oxychlorides of divalent Cu, the gap in r²SCAN with a U missed measured ones by 0.4 eV on average, and was from 1.0 too narrow to 0.4 too wide."], "caution": "Some of these results are doubtful; see the notes after them.", "values": {"magnetic_order": "antiferromagnetic", "kind_of_order_is_decided_in_this_method": true, "net_moment_μB_per_formula_unit": 0.0, "site_moments_μB": {"Cu": [0.75, -0.75], "O3": [0.04, -0.04]}, "with_spin_orbit": {"sizes_of_spin_moments_μB": {"Cu": 0.75}}, "without_it_on_the_same_k_points": {"sizes_of_spin_moments_μB": {"Cu": 0.75}}, "list_of_orders": [{"order": "the ground state's order (spins opposed in half of the Cu–Cu pairs at 5.48 Å and all at 8.28 Å)", "energy_meV_per_magnetic_atom": -13.9}, {"order": "spins opposed in half of the Cu–Cu pairs at 5.48 Å and none at 8.28 Å", "energy_meV_per_magnetic_atom": -13.8}, {"order": "spins opposed in all of the Cu–Cu pairs at 5.48 Å and none at 8.28 Å", "energy_meV_per_magnetic_atom": -2.1}, {"order": "spins opposed in all of the Cu–Cu pairs at 5.48 Å and all at 8.28 Å", "energy_meV_per_magnetic_atom": -2.1}, {"order": "parallel spins", "energy_meV_per_magnetic_atom": 0}]}, "structure": {"cell": {"a": 5.484, "c": 8.277}, "sites": [["Sr", "4i", 0, 0.5, 0.2507], ["Cu", "1a", 0, 0, 0], ["Zn", "1d", 0.5, 0.5, 0.5], ["W", "1b", 0, 0, 0.5], ["W", "1c", 0.5, 0.5, 0], ["O", "2g", 0, 0, 0.2691], ["O", "2h", 0.5, 0.5, 0.2328], ["O", "4j", 0.2162, 0.2958, 0], ["O", "4k", 0.1938, 0.7092, 0.5]], "relaxed_in": "r²SCAN+U (U = 3 eV on Cu and 3 eV on W)", "starting_structure": "a calculated one from the Materials Project"}, "ground_state": {"method": "r²SCAN+U", "program": "dft", "energy_above_hull_meV_per_atom": 11}, "notes_on_the_results": {"notes": ["By their coarse meshes of k-points, the list's energies can be several meV off.", "Spins are opposed in half of the Cu–Cu pairs at 5.48 Å and in all at 7.76 Å. The spins form alternating (101) layers, 4.6 Å apart.", "This is the lowest state found from seven collinear starts. The list's distances and energies, per Cu, are from rougher runs with fewer k-points, on the structure relaxed from parallel spins. With the full k-points, and relaxed only where that promised a gain, this state lies 13.9 meV per Cu below parallel spins. Relaxing this order promised next to no gain, so its structure is the one to which the parallel start relaxed. The list leaves out further states, from 0.0 up.", "The electrons with a U may settle in several states, and this is the lowest that a search found in this cell."]}}